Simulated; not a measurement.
{"formula": "GaSe", "space_group": "R3m", "property": "phonon-limited carrier mobility", "of": {"carriers": "electrons"}, "method": {"name": "Iterated Boltzmann equation with all phonons and electron–phonon matrix elements in PBEsol at the structure given, dipoles and quadrupoles included, on bands that our own script fitted to HSE06's, without spin–orbit coupling", "program": "ABINIT 10.8.3, and our DFT code for HSE06's bands", "known_error": "It leaves out defects, dopants, polarons and two-phonon scattering, and our tests, in which ten mobilities came out 0.7 to 3.2 times those measured, had no run so far from convergence. None of those ten was across layers, where GaSe's electrons got 5 to 6.5 times their measured mobility."}, "notes": ["The conductivity mass is the harmonic mean over three axes.", "Values without an axis are means over directions.", "The remaining notes are on the crystal's structure and ground state.", "The gap in r²SCAN+rVV10 is typically 20 to 30% too narrow, by our tests."], "caution": "Some of these results are doubtful; see the notes after them.", "structure": {"cell": {"a": 3.755, "c": 24.095}, "sites": [["Ga", "3a", 0, 0, 0], ["Ga", "3a", 0, 0, 0.1009], ["Se", "3a", 0, 0, 0.2853], ["Se", "3a", 0, 0, 0.4823]], "relaxed_in": "r²SCAN+rVV10", "starting_structure": "a calculated one from the Materials Project"}, "values": {"drift_mobility_300K_cm2_per_V_s": 520, "drift_mobility_by_axis_300K_cm2_per_V_s": {"a": 490, "c": 570}, "weighted_mobility_300K_cm2_per_V_s": 84, "diffusion_coefficient_300K_cm2_per_s": 13, "momentum_relaxation_time_300K_fs": 79, "acoustic_branches_share_of_resistance_to_nearest_5_percent": null, "conductivity_mass_300K_in_electron_masses": 0.27, "conductivity_mass_by_axis_300K_in_electron_masses": {"a": 0.26, "c": 0.29}, "density_of_states_mass_of_all_valleys_300K_in_electron_masses": 0.3, "effective_density_of_states_300K_1e19_per_cm3": 0.41, "modelled_seebeck_coefficient_at_1e18_per_cm3_300K_microvolt_per_K": -320, "modelled_highest_power_factor_300K_microwatt_per_cm_K2": 15, "electronic_permittivity": 6.7, "static_permittivity": 8.8, "highest_phonon_energy_meV": 38}, "ground_state": {"method": "r²SCAN+rVV10", "program": "our DFT code", "energy_above_hull_meV_per_atom": 0, "magnetic_order": "none"}, "notes_on_the_results": {"notes": ["The mobility isn't shown to be converged with the carriers' mesh of wavevectors.", "Its two meshes differ by a factor of 1.5 or more, so the mobility and what follows from it may be far off.", "Of the electrons, 35% lie in one valley at the zone-boundary point k = (0, 0, 1.5) in the cell's reciprocal vectors, 53% in three valleys at the zone-boundary point k = (0.5, 0, 0.5) in the cell's reciprocal vectors (67 meV further from the gap) and 12% in three valleys at the zone-boundary point k = (0, 0.5, 1) in the cell's reciprocal vectors (92 meV further from the gap). HSE06 can misplace one valley against another by 0.1 eV, which could change the mobility severalfold.", "The acoustic phonons (the three lowest branches) cause about 15% of the resistance, as found by a run with them alone.", "The permittivities are PBEsol's, with its gap widened by 0.99 eV, as much as HSE06 widens it between PBEsol's edges. 1/ε∞ − 1/ε₀, together with the polar phonons' energy, sets how strongly those of long wavelength scatter. At shorter wavelengths the scattering keeps more of PBEsol's own screening.", "The Seebeck coefficient and the power factor are from a model with these carriers alone, in which the conductivity is a power of the energy, fitted to the Boltzmann equation's solution. The power factor is the highest within the doping that the model covers, at about 9 × 10¹⁸ per cm³. The model leaves out scattering by dopants, screening by their carriers, and phonon drag. In our tests on 19 samples of seven crystals, within the doping that it covers, it gave 0.3 to 1.4 times the measured Seebeck coefficients, and typically 0.8 times. It gave 1.2 to 6 times four measured power factors. With a third as many wavevectors the power factor is 17% lower. On that mesh the mobility changes the other way, so the difference comes from the model's fitted exponent or the density-of-states mass.", "With PBEsol's own bands (conductivity mass 0.1 mₑ) and electronic permittivity (7.8), the mobility would be about 1.7 times as high. On PBEsol's own bands the main kind of valley holds only 0% of the electrons, so the result rests on HSE06's offsets between the valleys. With a third as many wavevectors for the carriers, the mobility is 114% higher, so the value isn't converged. That is for the mean. The coarser mesh gives 230 in the basal plane and 2,900 along c, so the mobility isn't converged in any direction. That coarser mesh, or one like it, gave the acoustic phonons' share and the values on PBEsol's own bands, which may be far off, so the share isn't among the values.", "PBEsol's direct gap at the edge is only 0.86 eV, so it mixes the valence and conduction states too much, which tends to make the mobility too high.", "The phonon that bends the layers is hard to interpolate, and its speed wasn't corrected, so the scattering by it may be wrong.", "The power factor's model takes all the valleys as one band. Where some lie a little further from the gap, as here, that can leave it too low, by as much as half."]}, "run_times": {"this_property": ["ABINIT, PBEsol search for band valleys with its ground state (4 atoms): 6.8 min on 32 vCPUs (Intel Xeon).", "ABINIT, PBEsol DFPT electron–phonon coupling with its ground state and iterative Boltzmann mobilities (4 atoms, 4×4×4 q-mesh, k-meshes up to 48×48×48 near the band edge): 7.8 h on 60 vCPUs (AMD EPYC)."]}}